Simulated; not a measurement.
{"formula": "MgCoSb", "space_group": "P4/nmm", "property": "magnetic moments under pressure", "method": {"name": "r²SCAN, from cells of slightly less and more volume with the shape and atoms relaxed, at 0 K", "program": "dft", "known_error": "In our tests of r²SCAN on three strongly magnetic metals, the net moment's fall with pressure was within 12% of the measured one in two of them, but three times too small in YFe₂, and in 29 crystals whose d ln m/d ln V was 1 or more, another meta-GGA found no magnetic order in half, and typically differed by a factor of two in the rest."}, "notes": ["The values leave out spin–orbit coupling.", "The remaining notes are on the crystal's structure and ground state.", "r²SCAN puts the magnetic metals Cr, Fe and Co too low in energy beside many of their compounds, so one that has been made can seem unstable, most of all where that element is among its competing phases.", "r²SCAN can give a metal moments that are too large, or that the real one lacks, and can choose the wrong order."], "structure": {"origin_choice": 2, "cell": {"a": 4.219, "c": 6.126}, "sites": [["Mg", "2c", 0.25, 0.25, 0.2795], ["Co", "2a", 0.75, 0.25, 0], ["Sb", "2c", 0.25, 0.25, 0.7568]], "relaxed_in": "r²SCAN", "starting_structure": "a calculated one from the Alexandria database"}, "values": {"log_moment_slope_with_log_volume": 2.17, "hydrostatic_bulk_modulus_GPa": 79.3}, "ground_state": {"method": "r²SCAN", "program": "dft", "energy_above_hull_meV_per_atom": 97, "magnetic_order": "antiferromagnetic"}, "notes_on_the_results": {"notes": ["With 2% less and more volume (steps of 0.02 in ln V), and the shape and atoms relaxed, in the same magnetic order, the pressure changes by +1.66 and −1.51 GPa, which is a bulk modulus of 79.3 GPa. Each 1% of volume changes a by 0.34% and c by 0.32%.", "The integral of the spin density's size, which is 0.40 μB per atom, changes by −4.30% when squeezed and by +4.37% when stretched, so d ln m/d ln V is 2.17."]}, "run_times": {"this_property": ["r²SCAN relaxation in a fixed cell, 5 runs (12 atoms, 392 k-points, spin-polarised): from 9 s (1 step) to 20 s (4 steps) on 16 vCPUs, summing to 82 s."]}}